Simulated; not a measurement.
{"step": "CH3F* → CH3* + F*", "face": "ε-TaN(10-11)", "about": "Part of a network of reactions for the thermal atomic layer deposition of TaN on itself. The slab was cut from the crystal at rev-vdW-DF2's lattice (a = 5.210, c = 2.913 Å), and is 9.2 Å thick, with its lowest 58% of atoms held and N outermost. In rev-vdW-DF2 it had the lowest surface energy of 12 endings with the film's own formula, of 4 low-index faces that aren't polar, each in its smallest cell. In rev-vdW-DF2's tests of this slab with Cl, CO and an adatom, a finer k-mesh than the energies' moved an energy of adsorption by up to 0.02 eV (0.7%), a wider cell (where the site was the same) by 0.006 eV (0.3%), and more held layers by 0.03 eV (1.1%), where the percentages are of those energies' mean size. Vibrations are taken on a rigid slab, so by the reduced mass the stretch of a bond to one of its N, other than H's, can be a quarter or more too low. The film is taken to be this form of the crystal, though it may grow in another, or be amorphous.", "method": "Plane-wave PAW DFT in our DFT code. rev-vdW-DF2 made the structures and vibrations, from starts that learned potentials proposed, and r²SCAN+rVV10, optB88-vdW and RPBE are single points on those structures. optB88-vdW is close kin to rev-vdW-DF2, so their agreement shows little, and RPBE has no dispersion, so it binds large fragments too weakly. A star marks what is adsorbed. Each fragment is alone in its cell on a clean face, where a film that grows is crowded and rough. Energies are electronic, with no zero-point energy unless they say so. The slab is Ta48N48, with its lowest 56 atoms held, in a cell of 1.12 nm² by 25 Å, with a dipole correction. Its k-mesh is 2×2 shifted for structures and 3×3 shifted for energies, which are extrapolated from a Gaussian smearing of 0.2 eV. Each energy had a search for lower electronic states. rev-vdW-DF2's also tested for a magnet, and the other methods have spin only where it found one. Wavenumbers are with the slab held still, so by the reduced mass the stretch of a bond to one of its atoms is too low, by up to about half where that atom is much the lighter. Reactants and products are each at their lowest found, and apart, from runs that aren't among those timed here. Free molecules and solids were relaxed in rev-vdW-DF2 too, in cells and meshes of their own, and each method has one cutoff for them and the slab. Atoms count as bonded within 1.22 times the sum of their covalent radii plus 0.1 Å, and hollows of different stacking aren't told apart.", "search": "The learned potential PET-MAD began 18 scans and 40 guesses with the bonds half made, and refined the lowest, which it also tried at 24 other places. Another learned potential climbed from 32 copies of the lowest tops. DFT tried 4 of the lowest paths, and a lower one may exist. Moves between sites and conformers are taken to be faster than the step. One calculator jumped between all these structures, which is the likely cause of any warning on its trajectory's energy.", "known_errors": ["Against 15 barriers of small molecules on Ru, Rh, Ir and NiAl, derived from measurements (three are those of functionals that match molecular beams, one of them RPBE), the mean absolute error was 0.41 eV (46% of the mean size) in rev-vdW-DF2, 0.50 (55%) in r²SCAN+rVV10, 0.35 (39%) in optB88-vdW and 0.16 (18%) in RPBE. On average rev-vdW-DF2 put the 7 from the gas 0.56 eV (77%) too low, the 5 splittings on the surface 0.29 eV (31%) too low and the 3 recombinations 0.28 eV (22%) too high. In rev-vdW-DF2, 29 differences between them of over 0.2 eV (0.87 on average) were 58% off, and 86% had the right sign. So rev-vdW-DF2 missed our pass mark (0.2 eV and 25%, with differences under 50% off and 85% right in sign). RPBE met it. Trends between faces are barely tested. No measured case had a halogen, a precursor or a large ligand, or was on Mo or a silicide.", "A random 162 steps were searched again on PET-MAD alone, about three times as hard and from another seed. In rev-vdW-DF2 its top was over 0.1 eV lower (about 14% of a typical barrier) in 24, and that much higher in 11. Only 10 of the lower ones were converged saddles that lead to the products, and those were at most 0.5 eV lower.", "As a test of the program alone, VASP made r²SCAN+rVV10 single points on the same structures for 1099 steps of smaller fragments without spin. Its barriers differed from our DFT code's by a mean 0.004 eV (0.6% of their mean size), and by at most 0.03."], "outcome": "The top is a saddle that was converged on DFT's forces, with a negative curvature along its mode. DFT relaxations from its two sides gave the structures before and after it. Those could stop at 0.05 eV/Å, so either may be a shelf and no true minimum.", "top_above_the_reactants_eV": {"rev-vdW-DF2": 0.36, "r²SCAN+rVV10": 0.36, "optB88-vdW": 0.31, "RPBE": 0.32, "range": "0.05 eV, 15% of their mean size (0.05 eV without RPBE)"}, "top_above_the_free_molecule_eV": {"rev-vdW-DF2": -0.47, "r²SCAN+rVV10": -0.64, "optB88-vdW": -0.59, "RPBE": 0.02, "range": "0.66 eV, 153% of their mean size (0.17 eV without RPBE)", "signs": "too near zero to tell"}, "reaction_energy_eV": {"rev-vdW-DF2": -2.94, "r²SCAN+rVV10": -3.15, "optB88-vdW": -3.02, "RPBE": -3.01, "range": "0.21 eV, 7% of their mean size (0.21 eV without RPBE)", "signs": "agree"}, "rates": {"about": "By transition-state theory, at kT/h over the highest in free energy of the top and the two sides, with no tunnelling, diffusion or count of equivalent paths. Where two fragments meet, a constant is per site, and is to be multiplied by both coverages. The adsorbate's atoms vibrate harmonically on a rigid slab, with imaginary modes and those under 50 cm⁻¹ raised to that, which understates the entropy of what is loosely bound.", "°C": [200, 300, 400], "forward": {"rev-vdW-DF2_zero_point_change_to_the_top_eV": -0.11, "rev-vdW-DF2_prefactor_over_the_top_at_300_°C_per_s": "1.1e+13", "log10_rate_constant_per_s": {"rev-vdW-DF2": [10.3, 10.9, 11.3], "r²SCAN+rVV10": [10.3, 10.9, 11.3], "optB88-vdW": [10.9, 11.3, 11.6], "RPBE": [10.7, 11.2, 11.5], "range": [0.6, 0.4, 0.3], "range_without_RPBE": [0.6, 0.4, 0.3]}}, "backward": {"rev-vdW-DF2_zero_point_change_to_the_top_eV": 0.01, "rev-vdW-DF2_prefactor_over_the_top_at_300_°C_per_s": "1.9e+13", "log10_rate_constant_per_s": {"rev-vdW-DF2": [-22.0, -15.8, -11.5], "r²SCAN+rVV10": [-24.2, -17.6, -13.0], "optB88-vdW": [-22.3, -16.1, -11.7], "RPBE": [-22.3, -16.1, -11.7], "range": [2.2, 1.8, 1.5], "range_without_RPBE": [2.2, 1.8, 1.5]}}, "from_the_gas": {"about": "Of an ideal gas that is trapped at every collision, and then either leaves or takes this step, on 15 sites a nm².", "collisions_per_site_and_s_at_10_Pa": [14000.0, 13000.0, 12000.0], "log10_chance_per_collision": {"rev-vdW-DF2": [0.0, 0.0, 0.0], "r²SCAN+rVV10": [0.0, 0.0, 0.0], "optB88-vdW": [0.0, 0.0, 0.0], "RPBE": [-2.2, -2.0, -1.9], "range": [2.2, 2.0, 1.9], "range_without_RPBE": [0.0, 0.0, 0.0]}}}, "in_rev-vdW-DF2": {"apart": {"CH3F*": "F to 1 Ta", "CH3*": "C to 1 Ta", "F*": "F to 1 Ta"}, "along_the_path": {"before": {"eV_against_the_top_on_the_structures_mesh": -0.37, "parting_C1–F5_Å": 1.46, "bonded": "F to 1 Ta"}, "top": {"eV_against_the_top_on_the_structures_mesh": 0.0, "parting_C1–F5_Å": 1.88, "bonded": "F to 1 Ta"}, "after": {"eV_against_the_top_on_the_structures_mesh": -3.34, "parting_C1–F5_Å": 4.33, "bonded": "C to 2 Ta; H to 1 Ta; F to 1 Ta"}}, "at_the_top": {"bonds_to_the_slab_Å": {"F5–Ta(s)": [2.04]}, "own_bonds_Å": {"C1–H2": 1.09, "C1–H3": 1.09, "C1–H4": 1.09}, "bader_charge_e": -0.35, "bader_charges_e": {"C1": 0.08, "H2": 0.07, "H3": 0.06, "H4": 0.1, "F5": -0.66}, "work_function_eV": {"clean": 4.28, "with_it": 3.97}, "d_band_centre_of_the_bonded_atoms_when_clean_eV": 0.78, "moment_of_the_cell_μB": 0.35, "largest_move_of_a_slab_atom_Å": 0.09, "wavenumbers_cm-1": "342i 66 77 114 125 159 378 705 727 1044 1370 1380 3007 3183 3195", "structure_Å": "C1 0.00 0.00 2.43; H2 0.27 -0.50 3.36; H3 0.34 1.03 2.29; H4 -0.89 -0.33 1.90; F5 1.26 -0.86 1.33; Ta(s) 1.88 -0.15 -0.48"}}, "notes": ["The top's structure and vibrations were found without spin. Its single point has spin, which lowers it by 0.03 eV in rev-vdW-DF2.", "No barrier was sought between the gas and its adsorbed state."], "doubts": ["Some of these results are doubtful; see the notes after them."], "notes_on_the_results": {"doubts": ["The top has a force of 0.48 eV/Å in the run that gave its energy."]}, "run_times": ["a search for a fragment's poses with the learned potential PET-MAD (101 atoms): 160 s on 16 vCPUs (AMD EPYC).", "a search for a step's saddles with the learned potential PET-MAD (101 atoms): 2,942 s on 16 vCPUs (Intel Xeon).", "rev-vdW-DF2 search for a saddle and its ends in our DFT code, with the learned potential PET-MAD choosing the steps, 2 runs (101 atoms): 2,113 to 3,687 s each on 16 vCPUs (AMD EPYC).", "rev-vdW-DF2 relaxation of a slab in our DFT code (96 atoms): 72 s on 16 vCPUs (AMD EPYC).", "rev-vdW-DF2 single point on a slab in our DFT code, with a search for lower electronic states, 3 runs (96 to 101 atoms): 51 to 1,047 s each on 16 vCPUs (AMD EPYC, Intel Xeon).", "r²SCAN+rVV10 single point on a slab in our DFT code, with a search for lower electronic states (96 atoms): 514 s on 16 vCPUs (Intel Xeon).", "optB88-vdW single point on a slab in our DFT code, with a search for lower electronic states (96 atoms): 78 s on 16 vCPUs (AMD EPYC).", "RPBE single point on a slab in our DFT code, with a search for lower electronic states (96 atoms): 153 s on 16 vCPUs (Intel Xeon).", "searches for saddles and their ends with a learned potential, and not DFT (101 atoms): 35 s on one shared H100.", "r²SCAN+rVV10 single point on a slab in our DFT code, with a search for lower electronic states (101 atoms): 1,952 s on 32 vCPUs (Intel Xeon).", "optB88-vdW single point on a slab in our DFT code, with a search for lower electronic states (101 atoms): 374 s on 32 vCPUs (AMD EPYC).", "RPBE single point on a slab in our DFT code, with a search for lower electronic states (101 atoms): 614 s on 32 vCPUs (Intel Xeon).", "rev-vdW-DF2 force constants of an adsorbate by finite differences in our DFT code (101 atoms): 1,072 s on 16 vCPUs (Intel Xeon)."]}